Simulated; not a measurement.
{"material": "amorphous Si₀.₈Ga₀.₂O₁.₉ on GaAs", "family": "amorphous insulators on silicon, germanium and other cubic channels", "design": {"channel": "GaAs", "host": "Si", "guest": "Ga", "share": 0.2, "nitrogen": 0}, "what": "one periodic stack of amorphous Si₀.₈Ga₀.₂O₁.₉ and GaAs(001), with two interfaces", "formula": "Ga58As40O107Si40", "method": "A stack is periodic, with two abrupt interfaces on GaAs(001), and has no native oxide, interlayer, hydrogen or fixed charge. Both of the channel's faces end in Ga. The insulator has just enough extra anions to take the electrons of the faces' cut bonds. The insulator was melted and quenched between the faces by the learned potential PET-MAD, with every mass set to 25 u, under restraints that keep the channel whole, its back bonds free of anions, the anions apart and the film unpolarised. Then r²SCAN relaxed it for up to about eight steps at one k-point, with the channel's inner planes held, and lined up the two sides by the potentials at their atoms. The insulator's edges are medians over 6 cells of the glass alone, which PET-MAD quenched and r²SCAN relaxed. They are from PBE0 with 1/ε∞ of exact exchange, in one snapshot of PET-MAD's zero-point and 300 K vibrations. The channel's edges are HSE06's at r²SCAN's lattice, with the valence edge raised as spin–orbit coupling raises r²SCAN's. The code is our DFT code, but for the channel's lattice and spin–orbit shift and the glass's ε∞, which are VASP's.", "check_against_measurements": {"summary": "This method failed its check, against internal photoemission from one group on 12 channels and photoemission from seven groups on silicon. Between channels, a change in the insulator's conduction edge over the channel's valence edge was 0.68 eV off (root mean square), where 0.5 was allowed and predicting no change gives 0.70. A change of insulator was 0.69 eV off for electrons, against 0.64, and 0.87 for holes, against 0.92. Without silica, both were about twice as far off as predicting no change. Against internal photoemission, the conduction edges of insulators other than silica lay 0.5 eV too low on silicon, on average, and 0.5 eV too high on germanium. Barriers for holes were 0.7 eV too high on average, and Al₂O₃'s and HfO₂'s on silicon 0.9 to 2.3 eV too high. Nine of the alloy channels weren't compared, SiGe among them. The channel's gap, which the barrier for electrons subtracts, is unchecked, as are the density, the permittivity and the bonds.", "properties": {}}, "caveats": ["The potential feels no long-range field, and it sets where the ions near the interface end up, and so the interface's dipole. Melting eight pairs again in r²SCAN moved their mean barriers by up to 0.7 eV, and the standard errors leave that out.", "A stack has a gap if r²SCAN gives it over 0.3 eV at its one k-point. The others are averaged in, and the mean is unsound if they are the majority.", "By our own rule, a cell is partly crystallised if its cations' strongest Bragg peak is over half a perfect crystal's. Glassy ones have 0.15 to 0.4 of it, and some lie between.", "The hybrid's gaps of these glasses can miss those of real films by about 2 eV either way. Silica's is 9.9 eV against a measured 8.9 (Afanas'ev and Stesmans, 2000)."], "this_stack": {"electron_barrier_ev": 2.193, "hole_barrier_ev": 4.796, "r2scan_gap_at_one_k_point_ev": 1.812}, "mean_of_all_stacks": {"electron_barrier_ev": 2.78, "hole_barrier_ev": 4.208, "percent_with_a_gap": 90.0}, "partly_crystallised": false, "strongest_bragg_peak_of_the_cations": 0.165, "mean_atom_of_the_channel_faces": {"bonds_to_insulator_anions": 2.0, "bonds_to_insulator_cations": 0.0, "bonds_along_the_face": 0.0, "share_with_under_four_bonds": 0.0}, "largest_force_left_ev_angstrom": 0.069, "quench_ps": 13.8, "structure_from_learned_potential": {"lattice_angstrom": [[11.336, 0.0, 0.0], [0.0, 11.336, 0.0], [0.0, 0.0, 33.609]], "sites_fractional": [["Ga", 0.0508, 0.0169, 0.4258], ["Ga", 0.2734, 0.2413, 0.4173], ["Ga", 0.0171, 0.5254, 0.4285], ["Ga", 0.2319, 0.7476, 0.4207], ["Ga", 0.5253, 0.0277, 0.4194], ["Ga", 0.7355, 0.2256, 0.4275], ["Ga", 0.4768, 0.4661, 0.4131], ["Ga", 0.7606, 0.7423, 0.4272], ["As", 0.1254, 0.3749, 0.3857], ["As", 0.3879, 0.1229, 0.3726], ["As", 0.1213, 0.8738, 0.3761], ["As", 0.3737, 0.6284, 0.3812], ["As", 0.6342, 0.3657, 0.3792], ["As", 0.8887, 0.1254, 0.3866], ["As", 0.6362, 0.8746, 0.3838], ["As", 0.8804, 0.6233, 0.3811], ["Ga", 0.9995, 0.2535, 0.3403], ["Ga", 0.2519, 0.9982, 0.3357], ["Ga", 0.995, 0.7482, 0.3363], ["Ga", 0.2473, 0.4995, 0.3393], ["Ga", 0.5065, 0.255, 0.3345], ["Ga", 0.7576, 0.0013, 0.3406], ["Ga", 0.5052, 0.7546, 0.3396], ["Ga", 0.7539, 0.4993, 0.3383], ["As", 0.125, 0.125, 0.2951], ["As", 0.375, 0.375, 0.2951], ["As", 0.125, 0.625, 0.2951], ["As", 0.375, 0.875, 0.2951], ["As", 0.625, 0.125, 0.2951], ["As", 0.875, 0.375, 0.2951], ["As", 0.625, 0.625, 0.2951], ["As", 0.875, 0.875, 0.2951], ["Ga", 0.0, 0.0, 0.253], ["Ga", 0.25, 0.25, 0.253], ["Ga", 0.0, 0.5, 0.253], ["Ga", 0.25, 0.75, 0.253], ["Ga", 0.5, 0.0, 0.253], ["Ga", 0.75, 0.25, 0.253], ["Ga", 0.5, 0.5, 0.253], ["Ga", 0.75, 0.75, 0.253], ["As", 0.125, 0.375, 0.2108], ["As", 0.375, 0.125, 0.2108], ["As", 0.125, 0.875, 0.2108], ["As", 0.375, 0.625, 0.2108], ["As", 0.625, 0.375, 0.2108], ["As", 0.875, 0.125, 0.2108], ["As", 0.625, 0.875, 0.2108], ["As", 0.875, 0.625, 0.2108], ["Ga", 0.0, 0.25, 0.1687], ["Ga", 0.25, 0.0, 0.1687], ["Ga", 0.0, 0.75, 0.1687], ["Ga", 0.25, 0.5, 0.1687], ["Ga", 0.5, 0.25, 0.1687], ["Ga", 0.75, 0.0, 0.1687], ["Ga", 0.5, 0.75, 0.1687], ["Ga", 0.75, 0.5, 0.1687], ["As", 0.125, 0.125, 0.1265], ["As", 0.375, 0.375, 0.1265], ["As", 0.125, 0.625, 0.1265], ["As", 0.375, 0.875, 0.1265], ["As", 0.625, 0.125, 0.1265], ["As", 0.875, 0.375, 0.1265], ["As", 0.625, 0.625, 0.1265], ["As", 0.875, 0.875, 0.1265], ["Ga", 0.0007, 0.0058, 0.0789], ["Ga", 0.2493, 0.2465, 0.0826], ["Ga", 0.9971, 0.5079, 0.0839], ["Ga", 0.2454, 0.7513, 0.0834], ["Ga", 0.5, 0.0048, 0.0855], ["Ga", 0.7454, 0.2526, 0.0845], ["Ga", 0.4917, 0.5049, 0.0862], ["Ga", 0.7507, 0.7537, 0.0862], ["As", 0.1234, 0.3819, 0.0397], ["As", 0.3858, 0.1257, 0.0401], ["As", 0.1347, 0.8734, 0.0371], ["As", 0.3692, 0.6226, 0.0418], ["As", 0.6163, 0.384, 0.0463], ["As", 0.8567, 0.1311, 0.038], ["As", 0.6234, 0.8767, 0.0458], ["As", 0.8817, 0.6452, 0.0435], ["Ga", 0.9468, 0.3045, 0.0077], ["Ga", 0.2981, 0.9651, 0.9996], ["Ga", 0.9855, 0.7789, 0.9925], ["Ga", 0.2644, 0.489, 0.9966], ["Ga", 0.5048, 0.266, 0.9992], ["Ga", 0.7533, 0.9627, 0.9966], ["Ga", 0.5149, 0.7378, 0.0055], ["Ga", 0.7207, 0.5418, 0.013], ["Ga", 0.5821, 0.1288, 0.506], ["O", 0.2299, 0.9049, 0.7482], ["Si", 0.216, 0.482, 0.7686], ["Si", 0.3203, 0.0084, 0.863], ["O", 0.2178, 0.0895, 0.8819], ["Ga", 0.8064, 0.017, 0.863], ["O", 0.361, 0.6629, 0.5806], ["O", 0.7226, 0.3726, 0.618], ["O", 0.7839, 0.3173, 0.4681], ["Si", 0.8283, 0.4609, 0.7358], ["Si", 0.806, 0.8889, 0.7582], ["Si", 0.5754, 0.3881, 0.7131], ["Si", 0.1953, 0.1293, 0.9274], ["O", 0.0199, 0.7161, 0.9448], ["Ga", 0.0089, 0.1218, 0.6046], ["O", 0.0485, 0.9499, 0.7008], ["O", 0.6906, 0.6895, 0.6673], ["O", 0.5229, 0.3006, 0.8345], ["O", 0.2544, 0.5519, 0.7284], ["Si", 0.7979, 0.7794, 0.6746], ["O", 0.7617, 0.9039, 0.6541], ["O", 0.9169, 0.7206, 0.6575], ["O", 0.2721, 0.3833, 0.5738], ["O", 0.5466, 0.7924, 0.9157], ["Si", 0.2873, 0.998, 0.4698], ["Ga", 0.4465, 0.3663, 0.7953], ["O", 0.8587, 0.0533, 0.6038], ["O", 0.5282, 0.6621, 0.5217], ["Ga", 0.8764, 0.534, 0.823], ["O", 0.253, 0.8669, 0.4558], ["O", 0.6842, 0.9246, 0.8727], ["O", 0.7163, 0.5146, 0.5071], ["O", 0.4033, 0.8474, 0.9737], ["O", 0.5422, 0.7575, 0.7216], ["O", 0.0152, 0.238, 0.8005], ["O", 0.8211, 0.1456, 0.8324], ["O", 0.2709, 0.0186, 0.5173], ["O", 0.9367, 0.528, 0.618], ["O", 0.7699, 0.7599, 0.9231], ["Ga", 0.8351, 0.0349, 0.5442], ["O", 0.4442, 0.48, 0.616], ["Si", 0.9828, 0.2739, 0.5466], ["O", 0.8758, 0.5162, 0.9124], ["Si", 0.5442, 0.8886, 0.7423], ["O", 0.8802, 0.8887, 0.5334], ["O", 0.8624, 0.826, 0.7963], ["Si", 0.9414, 0.5794, 0.6623], ["Si", 0.6911, 0.1997, 0.9271], ["O", 0.3555, 0.9088, 0.8952], ["Si", 0.3763, 0.9852, 0.5494], ["Si", 0.2616, 0.5803, 0.9098], ["Si", 0.5627, 0.6626, 0.686], ["O", 0.2881, 0.3909, 0.4953], ["Si", 0.2738, 0.0421, 0.6359], ["O", 0.8297, 0.5539, 0.7727], ["O", 0.9485, 0.3063, 0.9476], ["O", 0.8758, 0.0116, 0.7492], ["O", 0.865, 0.3833, 0.8361], ["O", 0.5502, 0.524, 0.6993], ["O", 0.264, 0.5918, 0.6491], ["O", 0.0094, 0.9635, 0.4738], ["O", 0.1425, 0.1002, 0.6295], ["O", 0.8748, 0.3701, 0.5382], ["O", 0.8732, 0.7779, 0.4629], ["O", 0.1579, 0.3577, 0.755], ["Si", 0.0371, 0.2823, 0.7558], ["Ga", 0.6104, 0.2685, 0.6237], ["Si", 0.1733, 0.6703, 0.8247], ["O", 0.2864, 0.7308, 0.8028], ["Si", 0.9416, 0.8029, 0.8349], ["Si", 0.9173, 0.2502, 0.835], ["O", 0.0768, 0.7753, 0.824], ["O", 0.5606, 0.283, 0.6787], ["O", 0.3367, 0.4606, 0.8985], ["O", 0.3875, 0.346, 0.4355], ["Ga", 0.5099, 0.1172, 0.6789], ["O", 0.4828, 0.2679, 0.5929], ["O", 0.3179, 0.9919, 0.5935], ["O", 0.8208, 0.8009, 0.7212], ["O", 0.2171, 0.2721, 0.9298], ["Si", 0.6031, 0.5877, 0.4895], ["O", 0.3847, 0.3719, 0.9726], ["Si", 0.4327, 0.3777, 0.4915], ["O", 0.8979, 0.6696, 0.8533], ["O", 0.4358, 0.2563, 0.9069], ["O", 0.1001, 0.3135, 0.5255], ["O", 0.0565, 0.1067, 0.9389], ["O", 0.8453, 0.5255, 0.6934], ["O", 0.3699, 0.131, 0.6549], ["Si", 0.1913, 0.6104, 0.6896], ["Si", 0.2026, 0.4114, 0.5326], ["O", 0.6265, 0.1596, 0.8868], ["O", 0.0432, 0.1676, 0.7271], ["O", 0.6409, 0.6634, 0.4515], ["O", 0.5081, 0.4915, 0.4688], ["O", 0.8306, 0.4315, 0.9874], ["O", 0.4136, 0.8501, 0.5408], ["Si", 0.8243, 0.4279, 0.4936], ["O", 0.6397, 0.1086, 0.449], ["O", 0.6679, 0.9109, 0.7657], ["Si", 0.4178, 0.3878, 0.5798], ["Ga", 0.8613, 0.404, 0.6001], ["O", 0.5041, 0.2588, 0.4921], ["O", 0.295, 0.6809, 0.5062], ["O", 0.9343, 0.4946, 0.4737], ["Si", 0.3842, 0.6071, 0.624], ["O", 0.2019, 0.0974, 0.4442], ["Si", 0.9548, 0.8462, 0.4946], ["O", 0.3235, 0.4596, 0.7991], ["O", 0.2583, 0.9352, 0.6682], ["O", 0.9891, 0.2285, 0.8766], ["Si", 0.9633, 0.0565, 0.7142], ["Si", 0.6736, 0.8595, 0.9156], ["O", 0.6172, 0.193, 0.9675], ["Si", 0.955, 0.1859, 0.9201], ["O", 0.7247, 0.1336, 0.5306], ["O", 0.7059, 0.3874, 0.7326], ["O", 0.0656, 0.548, 0.6832], ["O", 0.1351, 0.5377, 0.5286], ["O", 0.6548, 0.11, 0.6424], ["O", 0.4258, 0.0195, 0.4615], ["O", 0.4833, 0.3398, 0.7454], ["O", 0.1888, 0.6189, 0.8697], ["O", 0.1966, 0.5389, 0.9504], ["O", 0.3461, 0.6894, 0.9201], ["Si", 0.3408, 0.3438, 0.9262], ["Si", 0.4011, 0.7116, 0.5374], ["O", 0.9308, 0.9115, 0.865], ["O", 0.4647, 0.4338, 0.5372], ["Si", 0.3068, 0.8663, 0.7866], ["O", 0.9815, 0.287, 0.596], ["O", 0.0609, 0.7567, 0.5106], ["O", 0.4694, 0.6882, 0.6509], ["O", 0.7332, 0.3368, 0.9212], ["O", 0.9306, 0.3644, 0.7414], ["O", 0.672, 0.9602, 0.9501], ["O", 0.5286, 0.9956, 0.7114], ["O", 0.8995, 0.9108, 0.9916], ["O", 0.8779, 0.0974, 0.6769], ["O", 0.2757, 0.0569, 0.9568], ["Si", 0.411, 0.8139, 0.9253], ["Ga", 0.8982, 0.6754, 0.9143], ["Si", 0.7826, 0.0411, 0.6456], ["O", 0.4314, 0.0913, 0.8512], ["O", 0.165, 0.7468, 0.6982], ["Si", 0.1771, 0.8863, 0.7038], ["O", 0.9768, 0.1308, 0.5454], ["O", 0.8225, 0.1258, 0.9212], ["O", 0.6164, 0.6295, 0.9851], ["O", 0.2706, 0.9526, 0.8227], ["Si", 0.5023, 0.203, 0.8683], ["O", 0.1404, 0.6291, 0.4514], ["Si", 0.1547, 0.6542, 0.501], ["O", 0.4928, 0.06, 0.5442], ["O", 0.1242, 0.5621, 0.7961], ["O", 0.4437, 0.8848, 0.7762], ["Si", 0.8419, 0.4099, 0.9396]]}, "structure_after_r2scan": {"lattice_angstrom": [[11.336, 0.0, 0.0], [0.0, 11.336, 0.0], [0.0, 0.0, 33.609]], "sites_fractional": [["Ga", 0.0518, 0.0158, 0.426], ["Ga", 0.2719, 0.2405, 0.4173], ["Ga", 0.0128, 0.5264, 0.4269], ["Ga", 0.2296, 0.7484, 0.421], ["Ga", 0.5224, 0.0264, 0.418], ["Ga", 0.7323, 0.2258, 0.4258], ["Ga", 0.4784, 0.4661, 0.4121], ["Ga", 0.7548, 0.7425, 0.4269], ["As", 0.1246, 0.3754, 0.386], ["As", 0.3856, 0.1226, 0.3723], ["As", 0.1207, 0.8739, 0.3758], ["As", 0.3734, 0.6295, 0.3821], ["As", 0.6334, 0.3651, 0.3778], ["As", 0.8893, 0.1252, 0.3868], ["As", 0.6352, 0.875, 0.3833], ["As", 0.8765, 0.6246, 0.3806], ["Ga", 0.9997, 0.2534, 0.3402], ["Ga", 0.2506, 0.9974, 0.3355], ["Ga", 0.9941, 0.7478, 0.3362], ["Ga", 0.2477, 0.4999, 0.3396], ["Ga", 0.5049, 0.254, 0.3341], ["Ga", 0.7583, 0.002, 0.3405], ["Ga", 0.5048, 0.7543, 0.3393], ["Ga", 0.7534, 0.4997, 0.3375], ["As", 0.125, 0.125, 0.2951], ["As", 0.375, 0.375, 0.2951], ["As", 0.125, 0.625, 0.2951], ["As", 0.375, 0.875, 0.2951], ["As", 0.625, 0.125, 0.2951], ["As", 0.875, 0.375, 0.2951], ["As", 0.625, 0.625, 0.2951], ["As", 0.875, 0.875, 0.2951], ["Ga", 0.0, 0.0, 0.253], ["Ga", 0.25, 0.25, 0.253], ["Ga", 0.0, 0.5, 0.253], ["Ga", 0.25, 0.75, 0.253], ["Ga", 0.5, 0.0, 0.253], ["Ga", 0.75, 0.25, 0.253], ["Ga", 0.5, 0.5, 0.253], ["Ga", 0.75, 0.75, 0.253], ["As", 0.125, 0.375, 0.2108], ["As", 0.375, 0.125, 0.2108], ["As", 0.125, 0.875, 0.2108], ["As", 0.375, 0.625, 0.2108], ["As", 0.625, 0.375, 0.2108], ["As", 0.875, 0.125, 0.2108], ["As", 0.625, 0.875, 0.2108], ["As", 0.875, 0.625, 0.2108], ["Ga", 0.0, 0.25, 0.1687], ["Ga", 0.25, 0.0, 0.1687], ["Ga", 0.0, 0.75, 0.1687], ["Ga", 0.25, 0.5, 0.1687], ["Ga", 0.5, 0.25, 0.1687], ["Ga", 0.75, 0.0, 0.1687], ["Ga", 0.5, 0.75, 0.1687], ["Ga", 0.75, 0.5, 0.1687], ["As", 0.125, 0.125, 0.1265], ["As", 0.375, 0.375, 0.1265], ["As", 0.125, 0.625, 0.1265], ["As", 0.375, 0.875, 0.1265], ["As", 0.625, 0.125, 0.1265], ["As", 0.875, 0.375, 0.1265], ["As", 0.625, 0.625, 0.1265], ["As", 0.875, 0.875, 0.1265], ["Ga", 0.9993, 0.0051, 0.079], ["Ga", 0.249, 0.2456, 0.0824], ["Ga", 0.9968, 0.5075, 0.0838], ["Ga", 0.245, 0.751, 0.0832], ["Ga", 0.499, 0.0049, 0.0851], ["Ga", 0.7451, 0.2521, 0.0841], ["Ga", 0.4915, 0.5042, 0.0859], ["Ga", 0.7506, 0.7536, 0.0856], ["As", 0.1193, 0.3779, 0.0397], ["As", 0.3828, 0.1232, 0.0387], ["As", 0.1315, 0.8714, 0.0367], ["As", 0.3663, 0.6195, 0.0413], ["As", 0.6138, 0.382, 0.0452], ["As", 0.853, 0.1273, 0.0371], ["As", 0.6196, 0.8745, 0.0452], ["As", 0.8824, 0.6447, 0.0424], ["Ga", 0.9423, 0.301, 0.0078], ["Ga", 0.2949, 0.9598, 0.9989], ["Ga", 0.9831, 0.7794, 0.9907], ["Ga", 0.2578, 0.4852, 0.997], ["Ga", 0.4985, 0.2655, 0.9982], ["Ga", 0.7482, 0.959, 0.9953], ["Ga", 0.5118, 0.7338, 0.0047], ["Ga", 0.7193, 0.5409, 0.013], ["Ga", 0.5753, 0.1272, 0.5044], ["O", 0.2165, 0.8867, 0.7459], ["Si", 0.1815, 0.4853, 0.7681], ["Si", 0.3087, 0.9925, 0.8627], ["O", 0.2078, 0.0786, 0.8803], ["Ga", 0.7885, 0.0273, 0.8602], ["O", 0.3422, 0.6493, 0.5778], ["O", 0.7316, 0.3361, 0.6189], ["O", 0.7693, 0.3233, 0.4665], ["Si", 0.8146, 0.4552, 0.7322], ["Si", 0.7966, 0.8809, 0.7556], ["Si", 0.5548, 0.3963, 0.7112], ["Si", 0.182, 0.1164, 0.926], ["O", 0.0138, 0.7261, 0.9413], ["Ga", 0.0013, 0.1248, 0.6025], ["O", 0.0358, 0.9433, 0.6995], ["O", 0.6815, 0.6841, 0.6627], ["O", 0.4818, 0.2815, 0.8298], ["O", 0.2207, 0.5604, 0.7296], ["Si", 0.787, 0.7767, 0.6697], ["O", 0.7531, 0.8992, 0.6475], ["O", 0.9061, 0.7145, 0.6546], ["O", 0.2669, 0.3836, 0.5706], ["O", 0.5357, 0.7936, 0.9117], ["Si", 0.287, 0.9958, 0.4699], ["Ga", 0.413, 0.3627, 0.7927], ["O", 0.848, 0.0619, 0.6019], ["O", 0.5171, 0.6556, 0.5209], ["Ga", 0.9072, 0.5388, 0.8156], ["O", 0.239, 0.868, 0.457], ["O", 0.6687, 0.9343, 0.8713], ["O", 0.7143, 0.5179, 0.5082], ["O", 0.3966, 0.8397, 0.9722], ["O", 0.5331, 0.7614, 0.7154], ["O", 0.0035, 0.228, 0.798], ["O", 0.8049, 0.1596, 0.8316], ["O", 0.2761, 0.0196, 0.5175], ["O", 0.9112, 0.5294, 0.6119], ["O", 0.7599, 0.7572, 0.9156], ["Ga", 0.828, 0.0391, 0.5417], ["O", 0.4418, 0.4758, 0.613], ["Si", 0.9829, 0.2745, 0.5439], ["O", 0.8849, 0.5172, 0.9144], ["Si", 0.5357, 0.8843, 0.7408], ["O", 0.8742, 0.8921, 0.5333], ["O", 0.8635, 0.812, 0.7906], ["Si", 0.926, 0.5723, 0.657], ["Si", 0.6827, 0.21, 0.9243], ["O", 0.3284, 0.884, 0.8931], ["Si", 0.3784, 0.9819, 0.5499], ["Si", 0.2493, 0.5738, 0.9109], ["Si", 0.551, 0.665, 0.6803], ["O", 0.2846, 0.4075, 0.4926], ["Si", 0.2663, 0.043, 0.6355], ["O", 0.8443, 0.5501, 0.7667], ["O", 0.9445, 0.3008, 0.9469], ["O", 0.8638, 0.0063, 0.7484], ["O", 0.8779, 0.3931, 0.8334], ["O", 0.5293, 0.5282, 0.6937], ["O", 0.2655, 0.5782, 0.6506], ["O", 0.9999, 0.9671, 0.4735], ["O", 0.1344, 0.0976, 0.6273], ["O", 0.8715, 0.368, 0.5357], ["O", 0.866, 0.7786, 0.4631], ["O", 0.1166, 0.3695, 0.7515], ["Si", 0.0107, 0.2741, 0.7529], ["Ga", 0.5978, 0.2632, 0.6232], ["Si", 0.1594, 0.6741, 0.8271], ["O", 0.2729, 0.7212, 0.8023], ["Si", 0.9321, 0.8062, 0.8324], ["Si", 0.9109, 0.2545, 0.8336], ["O", 0.0726, 0.7862, 0.8261], ["O", 0.5496, 0.2846, 0.6787], ["O", 0.3121, 0.4491, 0.898], ["O", 0.3882, 0.3454, 0.4349], ["Ga", 0.5009, 0.1166, 0.6793], ["O", 0.4708, 0.2612, 0.5924], ["O", 0.3208, 0.9972, 0.594], ["O", 0.8055, 0.8027, 0.7161], ["O", 0.2021, 0.2591, 0.9305], ["Si", 0.5987, 0.585, 0.4893], ["O", 0.372, 0.3662, 0.9716], ["Si", 0.4263, 0.3725, 0.4888], ["O", 0.8983, 0.6706, 0.8504], ["O", 0.4178, 0.2481, 0.9057], ["O", 0.0984, 0.3144, 0.5217], ["O", 0.042, 0.095, 0.9359], ["O", 0.8358, 0.5108, 0.6884], ["O", 0.3586, 0.1314, 0.6571], ["Si", 0.1748, 0.6055, 0.686], ["Si", 0.1974, 0.4162, 0.5297], ["O", 0.6169, 0.176, 0.8835], ["O", 0.0318, 0.1607, 0.7247], ["O", 0.6356, 0.6625, 0.4517], ["O", 0.5134, 0.4818, 0.468], ["O", 0.8307, 0.4276, 0.9879], ["O", 0.4043, 0.8429, 0.5439], ["Si", 0.8182, 0.43, 0.4919], ["O", 0.6319, 0.1131, 0.4476], ["O", 0.6587, 0.8972, 0.7657], ["Si", 0.4121, 0.3826, 0.5771], ["Ga", 0.8505, 0.3973, 0.5947], ["O", 0.4695, 0.24, 0.4934], ["O", 0.2866, 0.6817, 0.504], ["O", 0.9292, 0.4934, 0.4719], ["Si", 0.376, 0.6, 0.6212], ["O", 0.2031, 0.0971, 0.4447], ["Si", 0.9475, 0.8487, 0.4942], ["O", 0.2871, 0.4526, 0.7981], ["O", 0.2483, 0.9354, 0.6674], ["O", 0.9814, 0.2264, 0.875], ["Si", 0.9501, 0.0495, 0.7127], ["Si", 0.6635, 0.8591, 0.9126], ["O", 0.6082, 0.1978, 0.9643], ["Si", 0.9456, 0.1827, 0.9183], ["O", 0.7216, 0.1401, 0.5266], ["O", 0.6802, 0.4067, 0.7336], ["O", 0.0541, 0.5397, 0.6749], ["O", 0.1256, 0.5403, 0.5277], ["O", 0.6406, 0.1043, 0.6425], ["O", 0.4259, 0.0033, 0.4602], ["O", 0.4564, 0.356, 0.7428], ["O", 0.1777, 0.62, 0.8711], ["O", 0.1838, 0.5389, 0.952], ["O", 0.3479, 0.671, 0.9209], ["Si", 0.3235, 0.3338, 0.9261], ["Si", 0.3902, 0.7062, 0.5364], ["O", 0.9113, 0.9206, 0.8588], ["O", 0.4655, 0.4235, 0.5351], ["Si", 0.2959, 0.8555, 0.7845], ["O", 0.9832, 0.2901, 0.5933], ["O", 0.0532, 0.7591, 0.5103], ["O", 0.4611, 0.6916, 0.6443], ["O", 0.7318, 0.3447, 0.9204], ["O", 0.8922, 0.3364, 0.738], ["O", 0.6641, 0.951, 0.9496], ["O", 0.5221, 0.0012, 0.7141], ["O", 0.895, 0.9096, 0.99], ["O", 0.8634, 0.0889, 0.676], ["O", 0.263, 0.0437, 0.955], ["Si", 0.4009, 0.8024, 0.924], ["Ga", 0.893, 0.6769, 0.9115], ["Si", 0.7709, 0.039, 0.6429], ["O", 0.4284, 0.0679, 0.8563], ["O", 0.1476, 0.7432, 0.6903], ["Si", 0.1642, 0.8796, 0.7009], ["O", 0.9732, 0.1315, 0.5435], ["O", 0.8098, 0.1293, 0.9185], ["O", 0.6177, 0.6301, 0.9842], ["O", 0.266, 0.9475, 0.8196], ["Si", 0.4839, 0.1938, 0.8674], ["O", 0.1319, 0.6316, 0.4503], ["Si", 0.1456, 0.6564, 0.4997], ["O", 0.5021, 0.0449, 0.5438], ["O", 0.0928, 0.5658, 0.7994], ["O", 0.4328, 0.8691, 0.7734], ["Si", 0.8438, 0.4105, 0.9399]]}, "definitions": "The barrier for holes is the channel's valence edge less the insulator's, and that for electrons is the insulator's conduction edge less the channel's. By our own rule, the glass's valence edge passes over one filled level for every 20 anions, which in oxides usually puts it 0.2 to 0.7 eV under the highest, and with nitrogen can put it further. Its conduction edge passes over up to as many empty levels that are spread over fewer than ten atoms.", "run_times": ["r²SCAN and HSE06 on the channel's crystal in our DFT code (8 atoms): 46 s on 16 vCPUs (Intel Xeon).", "melt, quench and vibrations of the glass with PET-MAD, 6 runs (116 atoms): 928 to 2,333 s each on 4 vCPUs (AMD EPYC, Intel Xeon).", "r²SCAN relaxation of the glass in our DFT code, 6 runs (116 atoms): 116 to 770 s each on 16 vCPUs (AMD EPYC, Intel Xeon).", "levels of the glass in our DFT code, once with HSE06 and twice with dielectric-dependent PBE0, 6 runs (116 atoms): 387 to 1,150 s each on 16 vCPUs (AMD EPYC, Intel Xeon).", "melt and quench of the insulator on the channel with PET-MAD, 10 runs (245 atoms): 546 to 1,340 s each on 16 vCPUs (AMD EPYC, Intel Xeon).", "r²SCAN relaxation of the stack in our DFT code, 10 runs (245 atoms): 225 to 753 s each on 16 vCPUs (AMD EPYC, Intel Xeon)."]}